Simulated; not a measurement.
{"formula": "V2O5", "space_group": "Pmmn", "property": "the gap's shift by zero-point motion and by warming, and its slope", "method": {"name": "the gap with temperature, starting from the crystal as relaxed in r²SCAN+rVV10", "program": "VASP 6.6.1; our DFT code; the learned potential PET-OMAD", "settings": {"functional": "r2SCAN"}, "run_in": "r²SCAN", "in_general": "Second-order perturbation theory (Allen, Heine and Cardona, non-adiabatic) shifts the ground state's band edges by PBEsol's or r²SCAN's harmonic phonons, corrected for long polar waves. Thermal expansion comes from a learned potential, which relaxes the crystal itself, and its effect from the ground state's method. Anharmonicity, spin–orbit coupling and excitons are omitted. PBE's zero-point shifts mostly lie within 25% of measured ones (Miglio and others, 2020), and slopes are usually too gentle. A run that names no functional takes r²SCAN where the tool allows that for the crystal, and otherwise PBEsol. In our tests on 15 crystals, r²SCAN's zero-point shifts were 40% over measured ones at the median. PBEsol's shifts are ABINIT's or Quantum ESPRESSO 7.5's, with our own pseudopotentials. r²SCAN's are VASP's, from displaced supercells. Our scripts join the sums and work out α, the expansion, supercells' force constants and, outside ABINIT, the longest waves."}, "structure": {"origin_choice": 2, "cell": {"a": 3.535, "b": 11.564, "c": 4.222}, "sites": [["V", "4e", 0.25, 0.1018, 0.1118], ["O", "2a", 0.25, 0.25, 1.0064], ["O", "4e", 0.25, 0.1032, 0.4852], ["O", "4e", 0.25, 0.5687, 0.9962]], "relaxed_in": "r²SCAN+rVV10", "starting_structure": "a measured one from the Crystallography Open Database"}, "values": {"zero-point_shift_of_the_gap_with_r²SCAN's_phonons_in_meV": null, "shift_of_the_gap_at_300_K_from_the_static_crystal's_with_r²SCAN's_phonons_in_meV": null, "change_of_the_gap_with_temperature_near_300_K_with_r²SCAN's_phonons_in_meV/K": null, "change_of_the_gap_with_temperature_near_300_K_at_a_fixed_lattice_with_r²SCAN's_phonons_in_meV/K": null, "zero-point_shift_of_the_gap_at_a_fixed_lattice_with_r²SCAN's_phonons_in_meV": null, "shift_of_the_gap_at_300_K_at_a_fixed_lattice_with_r²SCAN's_phonons_in_meV": null, "band_gap_at_300_K_with_r²SCAN's_phonons_in_eV": null, "Fröhlich_coupling_α_of_the_more_strongly_coupled_carrier_with_r²SCAN's_phonons": null}, "notes_on_the_results": {"notes": ["The gap with temperature, by the non-adiabatic theory of Allen, Heine and Cardona in VASP, with r²SCAN's electrons and harmonic phonons in the ground state's own cell: no result. Its electrons didn't reach self-consistency in r²SCAN."]}, "run_times": {"this_calculation": ["Our DFT code, r²SCAN single point (14 atoms, 100 k-points): 17 s on 4 vCPUs (Intel Xeon).", "Our DFT code, r²SCAN DFPT permittivity and Born charges with their ground state (14 atoms, 100 k-points, further k-points of its own for the field's response): 11 s on 16 vCPUs (AMD EPYC).", "The learned potential PET-OMAD, relaxation, and quasi-harmonic phonons in supercells (14-atom unit cell): 1.9 min on 4 vCPUs (AMD EPYC)."]}}